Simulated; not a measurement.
{"formula": "TaNi2Te2", "space_group": "Pnma", "property": "one free layer's structure and bands, and the energy to peel it off the crystal", "method": {"name": "r²SCAN+rVV10", "program": "dft", "known_error": "In our tests its exfoliation energies lay within the wide scatter of measurements for three crystals and 35% under the one measurement for a fourth, and of gapless layers only graphene has been compared, whose work function it put 0.3 eV too low."}, "notes": ["The layer's values leave out spin–orbit coupling.", "The shortest contact between the crystal's layers is Te–Te.", "The layer was relaxed with about 14 Å of vacuum between its images, keeping its symmetry, and wasn't tested for distortions or unstable vibrations. Its cell is converged to about 0.3% by its stress, with any steps made between relaxations in fixed cells.", "The space group and the ground state are the bulk crystal's, as are the sizes of the errors in the later notes, though their warnings about the method hold for the layer too."], "structure": {"free_layer": {"layer_group_in_its_standard_setting": "pmma", "cell": {"a": 3.55, "b": 6.396, "gamma": 90.0}, "columns": ["element", "x", "y", "height_Å"], "atoms": [["Ni", 0.0, 0.0545, -1.137], ["Ni", 0.0, 0.4455, -1.137], ["Ni", 0.0, 0.5545, 1.137], ["Ni", 0.0, 0.9455, 1.137], ["Ta", 0.5, 0.75, -0.457], ["Ta", 0.5, 0.25, 0.457], ["Te", 0.0, 0.75, -2.724], ["Te", 0.5, 0.25, -2.456], ["Te", 0.5, 0.75, 2.456], ["Te", 0.0, 0.25, 2.724]], "relaxed_in": "r²SCAN+rVV10"}, "bulk_crystal": {"cell": {"a": 6.403, "b": 3.565, "c": 17.32}, "sites": [["Ni", "4c", 0.0997, 0.25, 0.1851], ["Ni", "4c", 0.2098, 0.25, 0.3166], ["Ta", "4c", 0.0963, 0.25, 0.7239], ["Te", "4c", 0.0928, 0.25, 0.8917], ["Te", "4c", 0.4034, 0.25, 0.0938]], "relaxed_in": "r²SCAN+rVV10", "starting_structure": "a measured one from the Crystallography Open Database"}}, "values": {"exfoliation_energy_meV_per_Å2": 23.1, "exfoliation_energy_meV_per_atom": 53, "layer_band_gap_eV": 0.0, "layer_states_at_fermi_level_per_eV_per_atom": 0.42, "layer_work_function_eV": 4.47, "layer_magnetic_order": "none", "layer_thickness_between_outermost_nuclei_Å": 5.45, "layer_strain_when_freed_percent": {"least": -0.4, "greatest": -0.1}, "layer_spacing_in_the_crystal_Å": 8.66, "shortest_contact_between_layers_Å": 3.91}, "ground_state": {"method": "r²SCAN+rVV10", "program": "dft", "energy_above_hull_meV_per_atom": 3, "magnetic_order": "none"}, "run_times": {"this_property": ["r²SCAN+rVV10 single point, 8 runs: from 35 s (10 atoms, 144 k-points, spin-polarised, cell with vacuum) to 2.1 min (20 atoms, 576 k-points) on 16 vCPUs (AMD EPYC), summing to 8.9 min.", "r²SCAN+rVV10 single point, 2 runs (10 atoms, 144 k-points, cell with vacuum): 31 to 60 s each on 4 vCPUs (AMD EPYC).", "r²SCAN+rVV10 relaxation in a fixed cell, 4 runs (10 atoms, 144 k-points, cell with vacuum): from 32 s to 35 s (both of those: 5 steps) on 16 vCPUs (AMD EPYC), summing to 2.2 min.", "r²SCAN+rVV10 single point with band energies (10 atoms, 144 k-points, bands at 138 k-points, cell with vacuum): 19 s on 16 vCPUs (AMD EPYC).", "Together these used 3.2 vCPU-hours."]}}